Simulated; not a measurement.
{"formula": "Co3Sn2S2", "space_group": "R-3m", "property": "relaxed structure and ground state", "method": {"name": "B3LYP", "program": "dft", "in_general": "The crystal is relaxed with density functional theory in a plane-wave PAW code, using B3LYP, a hybrid functional that was fitted to molecules, with a fifth of exact exchange, with spin. DFT starts from a learned potential's guess (PET-MAD or PET-OMat) where that lies near the starting structure, and from the starting structure too where the guess goes far. A few collinear magnetic orders are tried wherever a moment survives, and the relaxation keeps the starting symmetry unless such an order lowers it. All this is at 0 K, for perfectly ordered crystals, without zero-point energy, spin–orbit coupling, a Hubbard U or long-range dispersion forces. Here r²SCAN relaxes each crystal first and searches its magnetic orders. B3LYP then relaxes it again on a coarser k-mesh, and its energy is corrected to the usual mesh by the change that r²SCAN shows between the two. In HSE06, where we tested it, that leaves an error of about 2 meV per atom in an insulator, and up to 20 in a metal. Where both functionals give a crystal no moments and a gap of over 0.15 eV, and r²SCAN shows that the coarser mesh displaces its structure, that is corrected in the same way.", "caveats": ["The hcp Co that was compared keeps the crystal's symmetry. In our tests in HSE06, a state of its d orbitals with lower symmetry lay up to 0.11 eV per atom below that, though still above fcc Co."]}, "notes": ["B3LYP began from r²SCAN's result, and ran on a coarser k-mesh. Its energy is corrected to the usual mesh by the change that r²SCAN shows between the two, which in a metal leaves it uncertain by 5 to 20 meV per atom.", "The hcp Co that was compared keeps the crystal's symmetry. In our tests in HSE06, a state of its d orbitals with lower symmetry lay up to 0.11 eV per atom below that, though still above fcc Co."], "structure": {"cell": {"a": 5.614, "c": 13.535}, "sites": [["Co", "9d", 0.5, 0, 0.5], ["Sn", "3a", 0, 0, 0], ["Sn", "3b", 0, 0, 0.5], ["S", "6c", 0, 0, 0.2804]], "relaxed_in": "B3LYP", "starting_structure": "a measured one from the Crystallography Open Database", "before_relaxation": {"space_group": "R-3m", "cell": {"a": 5.357, "c": 13.127}, "sites": [["Co", "9d", 0.5, 0, 0.5], ["Sn", "3a", 0, 0, 0], ["Sn", "3b", 0, 0, 0.5], ["S", "6c", 0, 0, 0.283]]}}, "values": {"volume_Å3_per_atom": 17.59, "density_g_per_cm3": 6.45, "formation_energy_eV_per_atom": -0.216, "band_gap_eV": 0.0, "magnetic_order": "ferromagnetic", "net_spin_moment_μB_per_formula_unit": 3.0, "largest_atomic_spin_moment_μB": 1.27}, "measured": ["Measured at an unlisted temperature: a = 5.357 Å and c = 13.127 Å (Solid State Sciences 11, 513, 2009; COD 1528948). The relaxed volume is 13.2% larger. In the measured cell, the relaxed fractional coordinates put every atom within 0.04 Å of its measured place."], "notes_on_the_results": {"notes": ["Relaxed Co₃Sn₂S₂: space group R-3m, 7 atoms in the primitive cell, 17.59 Å³ per atom, 6.45 g/cm³", "Neighbours: Co has 2 S at 2.23 Å (180° apart), 4 Sn (2 at 2.78 and 2 at 2.81 Å) and 4 Co at 2.81 Å. Sn1 has 6 Co at 2.78 Å and 6 S at 3.32 Å [2 more S at 3.79 Å]. Sn2 has 6 Co at 2.81 Å and 2 S at 2.97 Å. S has 3 Co at 2.23 Å and 4 Sn (1 at 2.97 and 3 at 3.32 Å). The shortest Sn–Sn distance is 3.95 Å.", "Formation energy: −0.216 eV per atom, from ferromagnetic fcc Co (space group Fm-3m; B3LYP puts this form 191 meV per atom lower than hcp Co), grey Sn (space group Fd-3m) and orthorhombic S₈ (space group Fddd).", "Magnetism: ferromagnetic, with a net moment of 3.00 μB per formula unit (μ₀M = 0.284 T). The moments within atomic spheres, whose radii are about 0.4 of each atom's shortest bond and so grow with it, are Co 1.27, Sn1 −0.03, Sn2 −0.18, S −0.08 μB. r²SCAN searched the magnetic orders from nine collinear starts, and its best with opposed spins was then relaxed in B3LYP too. In B3LYP that lies 158 meV per Co above parallel spins, give or take 47 on these k-meshes. In r²SCAN itself, the best order with opposed spins lies 3.6 meV per Co above parallel spins.", "The d or f electrons can settle in several states. Started from orbitals that a U had ordered, they end 8 meV per atom lower than from the usual start, before B3LYP moves any atom, and that state is given. The U itself isn't in the result. In a metal so small a difference may come from the coarse k-mesh, so the other state may be the lower.", "r²SCAN had relaxed the crystal to 15.43 Å³ per atom.", "Band gap (B3LYP): none, so it is a metal."]}, "run_times": {"this_calculation": ["r²SCAN single point, 12 runs: from 5 s (7 atoms, 7×7×7 k-mesh, light settings) to 45 s (14 atoms, 200 k-points, spin-polarised, light settings) on 4 vCPUs, summing to 3.9 min.", "r²SCAN single point, 4 runs (14 atoms, spin-polarised): from 11 s (392 k-points) to 19 s (216 k-points, light settings) on 16 vCPUs, summing to 61 s.", "r²SCAN relaxation, 2 runs (spin-polarised): 9 s (7 atoms, 7×7×7 k-mesh, 6 steps) and 32 s (14 atoms, 200 k-points, 5 steps) on 16 vCPUs (AMD EPYC).", "r²SCAN relaxation (14 atoms, 196 k-points, spin-polarised, 6 steps): 4 s on one H100 GPU.", "r²SCAN single point, 2 runs (spin-polarised, light settings): 33 s (14 atoms, 200 k-points) and 2.0 min (7 atoms, 7×7×7 k-mesh) on 4 vCPUs.", "B3LYP single point, 6 runs (spin-polarised): from 1.7 min (7 atoms, 128 k-points) to 8.4 min (14 atoms, 64 k-points) on 16 vCPUs, summing to 23 min.", "PBEsol+U single point, 9 runs (spin-polarised): from 4 s (7 atoms, 3×3×3 k-mesh) to 17 s (14 atoms, 16 k-points) on 4 vCPUs, summing to 78 s.", "PBEsol+U search for the lowest filling of the orbitals, 3 runs (spin-polarised, light settings): from 25 s (7 atoms, 3×3×3 k-mesh) to 3.0 min (14 atoms, 16 k-points) on 4 vCPUs (Intel Xeon), summing to 4.3 min.", "PBEsol+U single point (7 atoms, 3×3×3 k-mesh, spin-polarised): 16 s on 4 vCPUs (Intel Xeon Platinum 8375C).", "B3LYP relaxation, 2 runs (spin-polarised): 7.5 min (7 atoms, 128 k-points, 5 steps) and 54 min (14 atoms, 64 k-points, 6 steps) on 16 vCPUs (Intel Xeon).", "Together these used 24 vCPU-hours and 4 s of an H100."]}}